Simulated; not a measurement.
{"material": "LaSn₃ on diamond(001)", "family": "contacts to diamond", "design": {"semiconductor": "diamond", "face": "(001)", "contact": "LaSn3", "termination": null}, "name": "LaSn₃ on diamond(001)", "semiconductor": "diamond", "semiconductor_face": "(001)", "contact": "LaSn3", "contact_structure": "relaxed from COD 5910073", "contact_space_group": "Pm-3m", "spin": "none, so any magnetic order is left out", "terminating_element": null, "segregated_element": null, "method": "Periodic cells of alternating semiconductor and contact, each with two interfaces and its own orientation of the contact, which takes the strain. The learned potential PET-MAD chose each cell's endings and arrangement. Our DFT code then relaxed all but the semiconductor's middle in r²SCAN (PAW, 480 eV). A barrier joins r²SCAN's Fermi level to the bulk's HSE06 band edges through the electrostatic potential in that middle, with spin–orbit coupling in the valence edge. It and the interface energy are means of the cell's two interfaces. The interface energy is against the bulk semiconductor and the strained contact, whose strain energy is the learned potential's, at the chemical potentials given, which are in the middle of any range that is left free, and against the pure element for any added atoms. That with no reservoir has each cell at the potentials that favour it least, of those that the two crystals allow. A relaxation has settled once its forces are under 0.12 eV/Å and the next step promises under 0.03 eV, or once they are under 0.35 eV/Å and two steps have gained under 0.03 eV.", "check_against_measurements": {"summary": "This method failed its comparison with measurements on such contacts. Against published hole barriers of 38 contacts on bare or terminated diamond, it was 0.62 eV off (root mean square), and 0.31 eV too high on average. The difference between two contacts or terminations was 0.66 eV off, which ties with the 0.67 eV of predicting none. Compounds and interface energies are unchecked. That comparison came before terminated faces were made to keep their order, and a rerun of most of those cases was no better. The calculated gap is 5.30 eV, against a measured 5.47 (as quoted by Baumann and Nemanich, Journal of Applied Physics 83, 2072, 1998). So these values are this method's, and aren't known to be a real contact's.", "properties": {}}, "notes": ["with one cell, the barrier is that of the arrangement found, and another search could give a different one", "every interface is clean and at 0 K; the search lets the outer 3 to 4 Å of each crystal mix, which for a reactive metal can take up most or all of the contact, as that may be only 11 Å thick", "the search is short and can miss the lowest arrangement, and the barriers have no image lowering or band bending", "the k-mesh is shifted to leave out the zone's centre, so states at a band's very edge aren't sampled; a negative barrier means that the Fermi level lies in the band, and its size is rough", "VASP supplied the band edges' small steps from the k-mesh to the true extrema, and the spin–orbit shift"], "caution": "Some of these results are doubtful; see the notes after them.", "electron_barrier_eV": 4.34, "hole_barrier_eV": 0.95, "hse06_band_gap_eV": 5.3, "interface_energy_J_per_m2": 3.76, "interface_energy_with_no_reservoir_J_per_m2": 4.03, "values_are": "means over the cells", "cells_without_a_result": 0, "barrier_standard_error_eV": 0.14, "barrier_standard_error_is": "from the 0.14 eV by which such a contact's cells usually scatter", "chemical_potentials_against_the_elements_eV": {"C": 0.0, "La": -1.31, "Sn": -0.44}, "cells": [{"contact_face": "(100)", "contact_strains_percent": [4.9, 4.9], "area_angstrom2": 25.4, "formula": "C92La4Sn10", "electron_barrier_eV": 4.34, "hole_barrier_eV": 0.95, "interface_energy_J_per_m2": 3.76, "k_mesh": [6, 6, 1], "largest_force_eV_per_angstrom": 0.353, "relaxation_settled": false, "thickest_mixed_layer_angstrom": 0.0, "contact_atoms": 14, "contact_atoms_over_3.6_angstrom_from_the_semiconductors": 10, "structure_from_the_learned_potential": {"lattice_angstrom": [[5.035, 0.0, 0.0], [0.0, 5.035, 0.0], [2.029, -0.476, 37.169]], "species": ["Sn", "Sn", "La", "Sn", "C", "C", "C", "C", "C", "C", "C", "C", "C", "C", "C", "C", "C", "C", "C", "C", "C", "C", "C", "C", "C", "C", "C", "C", "C", "C", "C", "C", "C", "C", "C", "C", "C", "C", "C", "C", "C", "C", "C", "C", "C", "C", "C", "C", "C", "C", "C", "C", "C", "C", "C", "C", "C", "C", "C", "C", "C", "C", "C", "C", "C", "C", "C", "C", "C", "C", "C", "C", "C", "C", "C", "C", "C", "C", "C", "C", "C", "C", "C", "C", "C", "C", "C", "C", "C", "C", "C", "C", "C", "C", "C", "C", "Sn", "La", "Sn", "Sn", "Sn", "La", "Sn", "Sn", "Sn", "La"], "cartesian_positions_angstrom": [[3.706, 1.65, -14.132], [1.259, 4.749, -14.035], [3.787, 4.101, -11.861], [1.266, 1.683, -11.561], [2.501, 0.757, -9.724], [0.021, 0.758, -9.722], [0.009, 4.216, -9.695], [2.51, 4.213, -9.698], [3.775, 1.16, -8.958], [1.26, 3.852, -8.915], [3.778, 3.867, -8.913], [1.261, 1.132, -8.889], [3.784, 2.507, -8.121], [1.267, 2.498, -8.104], [3.772, 0.005, -7.922], [1.259, 5.016, -7.889], [0.004, 2.507, -7.177], [2.521, 2.503, -7.178], [2.523, 5.031, -7.062], [5.026, -0.004, -7.067], [2.518, 1.264, -6.222], [5.029, 3.756, -6.23], [2.523, 3.751, -6.227], [5.027, 1.269, -6.225], [1.258, 3.764, -5.346], [1.252, 1.277, -5.344], [3.777, 3.751, -5.339], [3.775, 1.271, -5.333], [1.258, 5.039, -4.459], [3.777, 5.025, -4.454], [1.256, 2.519, -4.449], [3.779, 2.514, -4.44], [2.518, 2.518, -3.561], [2.518, 0.0, -3.561], [0.0, 2.518, -3.561], [0.0, 0.0, -3.561], [2.518, 3.777, -2.67], [2.518, 1.259, -2.67], [0.0, 3.777, -2.67], [0.0, 1.259, -2.67], [3.777, 1.259, -1.78], [3.777, 3.777, -1.78], [1.259, 1.259, -1.78], [1.259, 3.777, -1.78], [3.777, 2.518, -0.89], [3.777, 5.036, -0.89], [1.259, 2.518, -0.89], [1.259, 5.036, -0.89], [0.0, 0.0, 0.0], [0.0, 2.518, 0.0], [2.518, 0.0, 0.0], [2.518, 2.518, 0.0], [0.0, 1.259, 0.89], [0.0, 3.777, 0.89], [2.518, 1.259, 0.89], [2.518, 3.777, 0.89], [1.259, 3.777, 1.78], [1.259, 1.259, 1.78], [3.777, 3.777, 1.78], [3.777, 1.259, 1.78], [1.259, 0.0, 2.67], [1.259, 2.518, 2.67], [3.777, 0.0, 2.67], [3.777, 2.518, 2.67], [2.518, 2.518, 3.561], [2.518, 0.0, 3.561], [5.036, 2.518, 3.561], [5.036, 0.0, 3.561], [2.52, 3.775, 4.447], [2.511, 1.26, 4.445], [5.031, 3.775, 4.449], [-0.005, 1.26, 4.456], [1.272, 3.77, 5.334], [3.756, 1.266, 5.333], [3.762, 3.783, 5.331], [1.268, 1.261, 5.341], [3.758, 2.528, 6.222], [3.759, 0.004, 6.228], [1.272, 5.03, 6.228], [1.27, 2.518, 6.228], [0.0, 0.009, 7.064], [-0.006, 2.519, 7.058], [2.517, 2.519, 7.169], [2.516, 0.0, 7.176], [-0.002, 1.263, 7.888], [5.018, 3.784, 7.913], [2.514, 1.258, 8.099], [2.512, 3.78, 8.113], [3.89, 1.268, 8.878], [1.157, 1.264, 8.905], [1.155, 3.784, 8.912], [3.854, 3.791, 8.955], [0.792, 2.515, 9.691], [0.795, 0.015, 9.691], [4.251, 2.51, 9.707], [4.252, 0.027, 9.713], [3.347, 1.259, 11.566], [0.923, 3.777, 11.856], [0.285, 1.259, 14.013], [3.376, 3.839, 14.11], [3.298, 1.245, 16.37], [0.89, 3.719, 16.308], [0.628, 1.206, 18.552], [3.346, 3.92, 18.596], [3.313, 1.257, 20.778], [0.84, 3.661, 20.847]]}, "structure_relaxed_in_r2scan": {"lattice_angstrom": [[5.035, 0.0, 0.0], [0.0, 5.035, 0.0], [1.401, -1.23, 37.532]], "species": ["Sn", "Sn", "La", "Sn", "C", "C", "C", "C", "C", "C", "C", "C", "C", "C", "C", "C", "C", "C", "C", "C", "C", "C", "C", "C", "C", "C", "C", "C", "C", "C", "C", "C", "C", "C", "C", "C", "C", "C", "C", "C", "C", "C", "C", "C", "C", "C", "C", "C", "C", "C", "C", "C", "C", "C", "C", "C", "C", "C", "C", "C", "C", "C", "C", "C", "C", "C", "C", "C", "C", "C", "C", "C", "C", "C", "C", "C", "C", "C", "C", "C", "C", "C", "C", "C", "C", "C", "C", "C", "C", "C", "C", "C", "C", "C", "C", "C", "Sn", "La", "Sn", "Sn", "Sn", "La", "Sn", "Sn", "Sn", "La"], "cartesian_positions_angstrom": [[3.647, 2.427, -14.145], [1.292, 5.393, -14.199], [3.792, 4.981, -11.84], [1.284, 2.471, -11.34], [2.495, 0.844, -9.742], [0.023, 0.839, -9.74], [0.024, 4.192, -9.727], [2.496, 4.188, -9.731], [3.778, 1.178, -8.945], [1.26, 3.867, -8.896], [3.777, 3.856, -8.935], [1.258, 1.156, -8.903], [3.78, 2.514, -8.117], [1.259, 2.509, -8.088], [3.776, 0.003, -7.939], [1.26, 5.035, -7.904], [-0.003, 2.523, -7.175], [2.524, 2.524, -7.179], [2.523, 5.033, -7.071], [5.031, -0.002, -7.071], [2.522, 1.274, -6.238], [5.032, 3.765, -6.226], [2.523, 3.764, -6.227], [5.032, 1.273, -6.234], [1.26, 3.761, -5.34], [1.26, 1.271, -5.347], [3.777, 3.762, -5.336], [3.776, 1.276, -5.343], [1.259, 5.036, -4.457], [3.776, 5.039, -4.456], [1.259, 2.514, -4.448], [3.777, 2.517, -4.444], [2.518, 2.518, -3.561], [2.518, 0.0, -3.561], [0.0, 2.518, -3.561], [0.0, 0.0, -3.561], [2.518, 3.777, -2.67], [2.518, 1.259, -2.67], [0.0, 3.777, -2.67], [0.0, 1.259, -2.67], [3.777, 1.259, -1.78], [3.777, 3.777, -1.78], [1.259, 1.259, -1.78], [1.259, 3.777, -1.78], [3.777, 2.518, -0.89], [3.777, 5.036, -0.89], [1.259, 2.518, -0.89], [1.259, 5.036, -0.89], [0.0, 0.0, 0.0], [0.0, 2.518, 0.0], [2.518, 0.0, 0.0], [2.518, 2.518, 0.0], [0.0, 1.259, 0.89], [0.0, 3.777, 0.89], [2.518, 1.259, 0.89], [2.518, 3.777, 0.89], [1.259, 3.777, 1.78], [1.259, 1.259, 1.78], [3.777, 3.777, 1.78], [3.777, 1.259, 1.78], [1.259, 0.0, 2.67], [1.259, 2.518, 2.67], [3.777, 0.0, 2.67], [3.777, 2.518, 2.67], [2.518, 2.518, 3.561], [2.518, 0.0, 3.561], [5.036, 2.518, 3.561], [5.036, 0.0, 3.561], [2.514, 3.777, 4.444], [2.518, 1.259, 4.446], [5.042, 3.776, 4.457], [0.004, 1.259, 4.458], [1.277, 3.778, 5.349], [3.764, 1.258, 5.341], [3.762, 3.775, 5.334], [1.276, 1.256, 5.346], [3.77, 2.521, 6.229], [3.769, -0.006, 6.228], [1.275, 5.033, 6.24], [1.275, 2.518, 6.234], [0.001, -0.006, 7.075], [0.004, 2.52, 7.074], [2.525, 2.523, 7.176], [2.527, -0.008, 7.178], [0.008, 1.257, 7.907], [5.036, 3.774, 7.94], [2.524, 1.258, 8.088], [2.523, 3.774, 8.12], [3.882, 1.258, 8.896], [1.175, 1.258, 8.906], [1.182, 3.776, 8.935], [3.86, 3.776, 8.949], [0.841, 2.496, 9.725], [0.844, 0.02, 9.728], [4.207, 2.492, 9.739], [4.208, 0.025, 9.74], [2.679, 1.248, 11.358], [0.168, 3.768, 11.851], [-0.319, 1.236, 14.179], [2.716, 3.844, 14.129], [2.678, 1.213, 16.507], [0.233, 3.69, 16.439], [-0.073, 1.184, 18.764], [2.753, 3.943, 18.754], [2.711, 1.241, 21.06], [0.245, 3.695, 21.068]]}}], "notes_on_the_results": {"notes": ["the relaxation of cell 1 stopped before it had settled, so those values aren't a fully relaxed interface's", "the search could add or remove atoms at the chemical potentials given, as if from a reservoir, and the interface energy includes what that gained; had the two crystals been their only source, with pure elements left over, the same cells would give 4.03 J/m², or less if those elements reacted in turn"]}, "run_times": ["structure search with the learned potential PET-MAD (106 atoms): 682 s on 16 vCPUs (AMD EPYC).", "r²SCAN relaxation in our DFT code (106 atoms): 832 s on 16 vCPUs (Intel Xeon).", "r²SCAN single point in our DFT code (106 atoms): 329 s on 16 vCPUs (Intel Xeon)."]}